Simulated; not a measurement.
{"formula": "Gd4Co3Ga16", "space_group": "P4/mmm", "property": "Bader charges", "method": {"name": "r²SCAN, with Bader's analysis of the density", "program": "our DFT code", "known_error": "In our tests on over 100 crystals, our DFT code's and VASP's mean charges of an element differed by 0.01 e in the median, and by about 0.3 e at most, in perchlorates, where our DFT code's match a calculation with all the electrons."}, "notes": ["Sites are numbered by element in the order of the structure's list, and are given only where an element's atoms differ by 0.05 e or more.", "A Bader charge is not an oxidation state: in a salt it's usually smaller, and in an alloy it also counts how the atoms share the space.", "Our own script averages the atoms' charges, and gives any maximum of the density on a bond between two like atoms of a non-metal or metalloid to those atoms.", "Electrons between the atoms, as in an electride, count as an atom's unless the density has a maximum there.", "The remaining notes are on the crystal's structure and ground state.", "r²SCAN can choose the wrong magnetic order in a metal."], "structure": {"cell": {"a": 5.999, "c": 11.057}, "sites": [["Gd", "4i", 0, 0.5, 0.1956], ["Co", "1a", 0, 0, 0], ["Co", "2e", 0, 0.5, 0.5], ["Ga", "2g", 0, 0, 0.2194], ["Ga", "2h", 0.5, 0.5, 0.1929], ["Ga", "4j", 0.281, 0.281, 0], ["Ga", "8r", 0.249, 0.249, 0.3858]], "relaxed_in": "r²SCAN", "starting_structure": "a calculated one from the Materials Project"}, "values": {"mean_charges_e": {"Gd": 1.36, "Co": -0.53, "Ga": -0.24}, "charges_of_unlike_sites_e": {"Co1": -0.47, "Co2": -0.56, "Ga1": -0.42, "Ga2": -0.5, "Ga3": -0.36, "Ga4": -0.08}, "mean_basin_volumes_Å3": {"Gd": 17.0, "Co": 14.4, "Ga": 17.9}}, "ground_state": {"method": "r²SCAN", "program": "our DFT code", "energy_above_hull_meV_per_atom": 0, "magnetic_order": "antiferromagnetic"}, "run_times": {"this_property": ["Our DFT code, r²SCAN single point with Bader charges (23 atoms, 216 k-points, spin-polarised): 4.2 min on 16 vCPUs (Intel Xeon)."]}}